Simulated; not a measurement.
{"formula": "CaInGaBi", "space_group": "Pmmm", "property": "electric field gradients and quadrupole couplings", "method": {"name": "r²SCAN+rVV10", "program": "dft", "known_error": "In our tests on 74 crystals, 83 quadrupole couplings of various elements lay typically 10% from the measured ones, and within 25% four times in five, though small ones can be far off."}, "notes": ["The gradients are for atoms at rest. Vzz is the tensor's principal value of largest size. A coupling is the size of eQVzz/h, for the isotope's tabulated quadrupole moment Q (Stone, IAEA, INDC(NDS)-0833, 2021, and for Bi arXiv:2503.19488). The gradients are calculated with harder PAW data than usual, which can change the gradients at elements other than Bi by about a tenth.", "Spin–orbit coupling is left out, which can move the gradients at and beside In and Bi. In our tests it moved some heavy elements' by next to nothing, and Bi's in Bi₂Se₃ by over half."], "caution": "Some of these results are doubtful; see the notes after them.", "structure": {"cell": {"a": 4.503, "b": 4.639, "c": 4.91}, "sites": [["Ca", "1a", 0, 0, 0], ["In", "1g", 0, 0.5, 0.5], ["Ga", "1d", 0.5, 0, 0.5], ["Bi", "1f", 0.5, 0.5, 0]], "relaxed_in": "r²SCAN+rVV10", "starting_structure": "a calculated one from the Alexandria database"}, "values": {"sites": {"Ca": {"Vzz_1e21_V_per_m2": 0.7, "asymmetry": 0.24, "isotope": "43Ca", "quadrupole_coupling_size_MHz": 0.689, "highest_NQR_line_MHz": 0.147}, "In": {"Vzz_1e21_V_per_m2": -5.36, "asymmetry": 0.92, "isotope": "115In", "quadrupole_coupling_size_MHz": 100, "highest_NQR_line_MHz": 15.5}, "Ga": {"Vzz_1e21_V_per_m2": -4.45, "asymmetry": 0.58, "isotope": "69Ga", "quadrupole_coupling_size_MHz": 18.4, "highest_NQR_line_MHz": 9.7}, "Bi": {"Vzz_1e21_V_per_m2": 56.0, "asymmetry": 0.05, "Vzz_axis": "along c", "isotope": "209Bi", "quadrupole_coupling_size_MHz": 571, "highest_NQR_line_MHz": 95.2}}}, "ground_state": {"method": "r²SCAN+rVV10", "program": "dft", "energy_above_hull_meV_per_atom": 123, "magnetic_order": "none"}, "notes_on_the_results": {"notes": ["By Löwdin's projections, Bi's p orbital along the axis of Vzz holds 0.94 electrons, and the two across it 1.19 each on average. These counts move charge from anions to cations, so they compare only between sites with like neighbours, and to about 0.03 electron. In our tests such counts followed large changes of a gradient, but not always those of about 10%.", "At Ca, In and Ga, a coarser mesh of k-points may change the gradient by up to a quarter, or by 0.04 × 10²¹ V/m² where it is small.", "Where the asymmetry is near 1, Vzz's sign and axis say little."]}, "run_times": {"this_property": ["r²SCAN+rVV10 single point with electric field gradients, 2 runs (4 atoms, 800 eV cutoff): 37 s (3,744 k-points) and 83 s (9,792 k-points) on 16 vCPUs (AMD EPYC).", "r²SCAN+rVV10 single point (4 atoms, 2,000 k-points): 7 s on 16 vCPUs (AMD EPYC).", "Together these used 34 vCPU-minutes."]}}